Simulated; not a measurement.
{"formula": "Li2Mn3I8", "space_group": "R-3m", "property": "a calculation that gave no result", "of": {"calculation": "magnetocrystalline anisotropy", "settings": {"functional": "r2SCAN", "self-consistent": false}}, "method": {"name": "magnetocrystalline anisotropy, for the crystal as relaxed in r²SCAN+U+rVV10 (U = 1.7 eV on Mn)", "program": "dft"}, "notes": ["The remaining notes are on the crystal's structure and ground state.", "In our tests on five chlorides and bromides, the gap in r²SCAN with a U was up to 1.5 eV too narrow.", "With spin–orbit coupling a gap in r²SCAN+U+rVV10 is usually too narrow, so it needn't be nearer the real one than the gap without.", "r²SCAN+U+rVV10 can choose the wrong magnetic order, or give one to a crystal that really has none."], "caution": "The crystal's structure or ground state is in some doubt; see the notes after the results.", "structure": {"cell": {"a": 8.297, "c": 22.064}, "sites": [["Li", "6c", 0, 0, 0.3191], ["Mn", "9d", 0.5, 0, 0.5], ["I", "6c", 0, 0, 0.092], ["I", "18h", 0.1645, 0.8355, 0.2431]], "relaxed_in": "r²SCAN+U+rVV10 (U = 1.7 eV on Mn)", "starting_structure": "a calculated one, made by putting other elements into a structure from the Materials Project or the Crystallography Open Database and relaxing it with the learned potential PET-OMat"}, "ground_state": {"method": "r²SCAN+U+rVV10", "program": "dft", "energy_above_hull_meV_per_atom": 52, "magnetic_order": "antiferromagnetic"}, "notes_on_the_results": {"notes": ["The anisotropy is not settled, since the spins' response to spin–orbit coupling comes out unstable. An unstable response may be the method's fault, or the calculated collinear order may be no minimum.", "The remaining notes are on the crystal's structure and ground state.", "The ground state's band edges weren't searched for again with spin–orbit coupling, so its gap with that may be too wide."]}, "run_times": {"this_calculation": ["r²SCAN single point with force-theorem magnetic anisotropy, stopped by an error, 3 runs (26 atoms, 16 k-points, spin-polarised): 1.7 to 3.0 min each on 16 vCPUs (Intel Xeon), summing to 7.6 min."]}}